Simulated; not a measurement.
{"formula": "Co8RuSe8", "space_group": "Fm-3m", "property": "relaxed structure and formation energy", "method": {"name": "r²SCAN", "program": "dft", "known_error": "On magnetic metals in our tests, it missed measured formation enthalpies by 0.08 eV per atom and volumes by 2% on average. Its competing phases and elements may have used any of our builds. Put on one zero, their energies agreed within 0.13 meV per atom in nine of ten, but about one magnetic run in fifty ended in another state."}, "notes": ["A learned potential took the relaxation's first steps, and DFT finished it. No distortion of lower symmetry was looked for, except any that an order of spins or orbitals brings, so the crystal may be unstable against one.", "The hull is built from a list of measured and predicted phases of these elements, in the same method. Most of those were relaxed by a learned potential and then loosely by DFT, which in a few left the potential's cell as it was.", "In our tests the cohesive energies of 22 transition metals missed by 0.4 eV per atom on average, and a compound carries its elements' errors in proportion.", "The states at the Fermi level are averaged over about 0.1 eV.", "A label such as Se1 counts that element's sites, in the structure's order.", "Our list of phases has no other structure of this formula, so none was compared.", "r²SCAN can give a metal moments that are too large, or that the real one lacks, and can choose the wrong order.", "r²SCAN puts the magnetic metals Cr, Fe and Co too low in energy beside many of their compounds, so this crystal's energy above the hull may be too high."], "caution": "Some of these results are doubtful; see the notes after them.", "values": {"formation_energy_eV_per_atom": -0.227, "energy_above_hull_meV_per_atom": 80, "cohesive_energy_eV_per_atom": 4.01, "band_gap_eV": 0.0, "states_at_fermi_level_per_eV_per_atom": 0.4, "unenhanced_sommerfeld_coefficient_mJ_per_K2_per_mol_of_atoms": 0.94, "density_g_per_cm3": 7.04, "volume_Å3_per_atom": 16.72, "magnetic_order": "antiferromagnetic", "kind_of_order_is_decided_in_this_method": false, "net_moment_μB_per_formula_unit": 0.0, "dimensions_of_bonding": 3, "is_polar": false, "nearest_neighbours_Å": {"Co–Se": 2.32, "Ru–Se": 2.48}, "neighbours": {"Co": "4 Se at 2.32 Å and 3 Co at 2.54 Å [CoSe₄ tetrahedron, angles 105 to 113°]", "Ru": "6 Se at 2.48 Å [RuSe₆ octahedron]", "Se1": "4 Co at 2.32 Å", "Se2": "4 Co at 2.32 Å and 1 Ru at 2.48 Å"}, "lowest_mixture_of_other_formulas": [{"formula": "CoSe", "space_group": "F-43m", "share_of_atoms": 0.706, "formation_energy_eV_per_atom": -0.304, "structure_is_by_analogy": true}, {"formula": "RuSe2", "space_group": "Pa-3", "share_of_atoms": 0.176, "formation_energy_eV_per_atom": -0.524, "structure_is_from": "the Materials Project"}, {"formula": "Co", "share_of_atoms": 0.118}], "energy_above_that_mixture_meV_per_atom": 80}, "structure": {"cell": {"a": 10.437}, "sites": [["Co", "32f", 0.3782, 0.3782, 0.3782], ["Ru", "4a", 0, 0, 0], ["Se", "8c", 0.25, 0.25, 0.25], ["Se", "24e", 0.2374, 0, 0]], "relaxed_in": "r²SCAN", "before_relaxation": {"source": "a guess, made by putting other elements into another crystal's structure, and relaxing or resizing it with learned potentials", "space_group": "Fm-3m", "cell": {"a": 10.412}, "sites": [["Co", "32f", 0.3773, 0.3773, 0.3773], ["Ru", "4a", 0, 0, 0], ["Se", "8c", 0.25, 0.25, 0.25], ["Se", "24e", 0.2372, 0, 0]]}}, "notes_on_the_results": {"notes": ["Through its 4 Se, Co shares edges with 3 Co, and corners with 6 Co (Co–Se–Co 101 to 109°) and 3 Ru. Through its 6 Se, Ru shares corners with 24 Co.", "The formation energy is relative to ferromagnetic fcc Co (lower in r²SCAN than its usual form), hcp Ru and trigonal Se.", "The relaxed crystal is itself among the listed phases, one built by analogy with a form of Co₈RuS₈.", "The magnetic order is undecided, since the states that were compared may fill their orbitals differently."]}, "run_times": {"relaxation_and_ground_state": ["The learned potential PET-OMat, first guess at the structure, which DFT may not use (17 atoms): 8 s on 4 vCPUs (Intel Xeon).", "r²SCAN single point, 12 runs (17 atoms): from 9 s (3×3×3 k-mesh, spin-polarised) to 1.7 min (5×5×5 k-mesh, spin-polarised, light settings) on 4 vCPUs (Intel Xeon), summing to 8.4 min.", "r²SCAN single point, 20 runs (spin-polarised): from 9 s (17 atoms, 5×5×5 k-mesh, light settings) to 82 s (17 atoms, 300 k-points) on 16 vCPUs, summing to 12 min.", "r²SCAN relaxation, 6 runs (17 atoms, spin-polarised): from 10 s (5×5×5 k-mesh, 2 steps) to 1.8 min (5×5×5 k-mesh, 5 steps) on 16 vCPUs (Intel Xeon), summing to 3.3 min.", "r²SCAN single point, 4 runs (17 atoms, spin-polarised, light settings): from 43 s (128 k-points) to 95 s (5×5×5 k-mesh) on 4 vCPUs (Intel Xeon), summing to 4.7 min.", "r²SCAN single point with band energies (17 atoms, 7×7×7 k-mesh, bands at 153 k-points, spin-polarised): 71 s on 16 vCPUs (Intel Xeon).", "Together these used 5.2 vCPU-hours."]}}